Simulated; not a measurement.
{"material": "amorphous SiO₂/largely crystalline HfO₂ with an oxide layer of 50% Ba and 50% La", "family": "dipole layers between amorphous silica and largely crystalline hafnia", "design": {"dopant": "Ba", "codopant": "La", "share": 50}, "added_cations_1e14_per_cm2": {"Ba": 3.63, "La": 3.63}, "method": "Learned potentials made this structure. NEP89 quenched the two films, and PET-MAD relaxed them, and then, with every mass set to 25 u, melted the middle of the stack at 5000 K, held it at 3200 K for 4.5 ps, cooled it to 1400 K in 9 ps and then to 100 K, and relaxed it. r²SCAN at 500 eV (PAW, Γ point, dipole correction) then relaxed it for up to 12 steps, towards 0.12 eV/Å. Atoms tagged 0 stayed where the potentials put them, and those tagged 2 moved as one body. The undoped stacks' and crystalline oxides' values were calculated beforehand in the DFT code, with the same PAW files. A threshold shift is the vacuum step of a blank, which is the same stack with a layer of HfO₂, less this stack's.", "check_against_measurements": "This method missed its check: for six elements, differences between mean shifts were 0.32 V off, where 0.25 was allowed and predicting no change gives 0.44. That supports a large change's direction, and not its size. The other quantities are unchecked. No measured shift was compared for Ba.", "limits": "There is no silicon channel, gate metal or fixed charge, and the layer was put at the interface by hand. The potentials have no explicit long-range electrostatics. PET-MAD's energies favour large dipoles more than r²SCAN's do, so it probably exaggerates differences between layers. The slab's free faces can set its gap. The melt's height is fixed by an assumed volume for each oxide, which the added thickness mostly repeats.", "note": "This is one small glass. Its step scatters from glass to glass by 0.6 to 1.2 V, depending on the layer, so only the mean of many is a prediction. A state's shares are as the DFT code divides it among the atoms, and another division would give other shares.", "zero_of_the_shifts": "The blank only adds HfO₂ to HfO₂, which should shift nothing, yet its vacuum step lies 0.26 ± 0.05 V from that of the stack with no layer, for an unknown cause. So the zero of these shifts is unsure by about that much, and those from the blank were mostly more negative than the measured ones.", "threshold_shift_of_all_cells_V": {"mean": -1.017, "standard_error": 0.071, "cells": 128, "mean_from_the_stack_with_no_layer": -0.752}, "r2SCAN": {"vacuum_step_hafnia_less_silica_eV": 0.506, "slab_gap_eV": 3.289, "highest_filled_state_shares": {"O": 0.94, "Si": 0.0, "Hf": 0.05, "La": 0.01, "Ba": 0.0}, "lowest_empty_state_shares": {"O": 0.7, "Si": 0.2, "Hf": 0.0, "La": 0.07, "Ba": 0.03}, "threshold_shift_V": -1.801, "largest_force_left_eV_per_angstrom": 0.071, "dopants": {"Ba": {"effective_coordination_number": 5.79, "oxygen_bond_angstrom": 2.722, "share_of_its_oxygens_on_Si": 0.76, "share_of_its_oxygens_on_Hf": 0.33}, "La": {"effective_coordination_number": 5.23, "oxygen_bond_angstrom": 2.394, "share_of_its_oxygens_on_Si": 0.28, "share_of_its_oxygens_on_Hf": 0.67}}, "Si_O_Si_bridges": 42, "oxygens_on_one_Si": 12, "O_O_bonds": 0}, "structure_from_the_learned_potentials": {"cell_angstrom": [10.5, 10.5, 30.0], "elements": "O O Si O O O O Si O O O Si O O O Si O Si Si O O O O O O O Si O Si Si O O O Si O O Si O Si O Si O O O O Si O O Si O Si O O O O Si O O Si O O Si Si O O Si Si O Si Si O O O O Hf O O O O O O O O O Hf Hf O Hf Hf O O Hf O Hf O O O Hf O Hf Hf O O O O O O Hf Hf O O O Hf Hf O O Hf O Hf O O Hf O O O Hf O O O O Hf Hf O Hf O O O Hf O O O O Hf Hf O La O O La O O O Ba Ba O O Ba O O La Ba La", "tags": "100010011000011001001011001001101010111110011001111100111000010011110011221211122212221211122112112121212221221112121211222212211112221121112121111111111111111111", "positions_angstrom": [[6.35, 9.023, 10.164], [10.329, 9.98, 5.674], [3.38, 1.358, 6.377], [6.757, 5.049, 8.571], [0.92, 9.168, 9.979], [6.169, 8.656, 5.874], [4.841, 9.188, 8.056], [2.12, 9.345, 11.05], [3.049, 1.412, 15.351], [3.032, 5.545, 5.449], [8.821, 7.913, 5.75], [7.364, 7.682, 6.417], [7.902, 3.769, 6.602], [8.577, 7.312, 10.317], [3.036, 2.168, 10.482], [0.332, 0.782, 6.492], [10.494, 8.426, 7.782], [4.144, 2.131, 9.336], [10.331, 9.633, 8.871], [9.469, 2.91, 8.598], [9.206, 4.676, 10.791], [4.723, 3.605, 9.198], [5.042, 2.6, 13.762], [5.232, 0.899, 9.688], [10.488, 4.592, 6.894], [1.016, 7.548, 5.483], [10.198, 3.676, 9.933], [3.54, 8.05, 6.111], [9.413, 3.357, 7.037], [6.483, 4.802, 12.7], [9.968, 1.779, 20.212], [0.295, 0.471, 8.096], [7.002, 10.217, 13.667], [10.304, 8.426, 6.152], [7.532, 3.799, 13.369], [1.853, 0.997, 6.056], [8.703, 10.482, 13.684], [4.861, 6.174, 10.14], [1.856, 1.88, 11.522], [4.314, 0.166, 13.431], [9.541, 7.416, 14.084], [9.912, 2.078, 6.17], [6.963, 6.157, 6.114], [6.155, 4.13, 11.174], [0.875, 4.64, 9.372], [3.625, 4.202, 6.215], [1.872, 6.428, 7.614], [2.361, 8.26, 12.184], [7.775, 8.431, 9.474], [3.662, 9.414, 10.364], [5.627, 4.839, 9.774], [9.732, 6.504, 12.665], [3.558, 1.579, 7.984], [3.666, 2.724, 5.525], [2.39, 2.289, 13.012], [4.999, 9.768, 9.523], [9.205, 0.834, 14.953], [4.324, 0.111, 5.91], [2.386, 6.914, 6.13], [5.187, 4.408, 6.582], [7.48, 7.823, 8.017], [8.741, 6.149, 11.444], [4.714, 9.126, 6.455], [2.556, 3.998, 7.438], [2.993, 5.136, 16.522], [5.523, 9.844, 14.336], [3.748, 1.719, 13.915], [0.484, 2.675, 11.022], [6.7, 4.818, 6.959], [1.29, 4.928, 7.85], [5.581, 10.489, 15.8], [8.788, 9.714, 9.383], [6.366, 5.799, 24.487], [1.116, 8.553, 22.726], [6.356, 3.558, 18.718], [1.108, 5.825, 22.535], [2.826, 0.996, 18.591], [9.894, 9.821, 20.921], [9.603, 4.779, 16.08], [4.62, 8.555, 22.715], [4.619, 0.58, 22.53], [6.367, 0.549, 24.482], [0.878, 9.93, 18.788], [2.864, 5.8, 24.481], [9.869, 9.673, 23.024], [8.114, 1.836, 24.119], [2.652, 2.039, 20.815], [8.115, 7.084, 24.117], [9.961, 8.572, 19.164], [5.054, 2.588, 19.946], [4.831, 5.036, 18.704], [4.616, 1.837, 24.113], [4.615, 3.303, 22.724], [4.081, 0.69, 17.012], [6.668, 7.199, 20.348], [9.866, 8.237, 24.551], [4.299, 7.709, 19.403], [4.396, 0.842, 20.43], [6.364, 8.24, 24.538], [4.819, 6.036, 20.4], [4.616, 7.09, 24.108], [1.47, 7.428, 19.086], [6.364, 2.99, 24.548], [7.958, 4.969, 18.661], [1.112, 3.3, 22.724], [9.863, 5.796, 24.487], [8.122, 8.55, 22.726], [8.207, 5.754, 20.455], [9.861, 4.419, 23.017], [9.863, 2.988, 24.544], [4.867, 10.12, 18.684], [9.858, 4.632, 20.957], [8.266, 0.687, 20.309], [2.863, 4.421, 23.017], [7.515, 1.972, 18.989], [2.869, 8.239, 24.538], [2.783, 9.02, 18.821], [9.869, 0.547, 24.496], [1.124, 0.805, 20.402], [2.922, 5.131, 20.77], [2.864, 2.989, 24.544], [2.869, 9.672, 23.013], [8.122, 0.574, 22.539], [4.617, 5.824, 22.531], [9.48, 7.278, 17.689], [1.114, 1.836, 24.116], [2.87, 0.548, 24.48], [1.04, 4.686, 18.784], [7.249, 6.151, 12.079], [6.315, 10.195, 20.833], [8.14, 5.999, 16.778], [6.366, 4.421, 23.018], [8.113, 3.296, 22.724], [1.113, 7.086, 24.115], [5.115, 8.3, 14.204], [8.962, 0.886, 12.39], [8.113, 5.824, 22.535], [0.964, 5.809, 20.379], [6.427, 4.644, 20.84], [9.764, 7.101, 20.485], [1.112, 0.578, 22.535], [3.022, 9.257, 16.847], [6.373, 9.672, 23.013], [6.288, 8.636, 18.989], [6.571, 4.669, 16.541], [4.648, 7.368, 12.098], [0.46, 7.331, 14.838], [5.208, 5.489, 13.41], [0.963, 6.046, 16.842], [8.16, 9.575, 18.956], [9.41, 9.0, 13.596], [2.846, 9.833, 20.799], [6.736, 1.644, 11.775], [7.0, 2.319, 15.615], [5.065, 2.418, 17.356], [1.688, 0.285, 11.696], [1.594, 9.598, 14.596], [6.53, 7.448, 17.404], [8.262, 6.956, 14.931], [3.002, 3.492, 18.758], [10.025, 3.294, 13.999], [4.883, 6.136, 16.077]]}, "structure_after_r2SCAN": {"cell_angstrom": [10.5, 10.5, 30.0], "elements": "O O Si O O O O Si O O O Si O O O Si O Si Si O O O O O O O Si O Si Si O O O Si O O Si O Si O Si O O O O Si O O Si O Si O O O O Si O O Si O O Si Si O O Si Si O Si Si O O O O Hf O O O O O O O O O Hf Hf O Hf Hf O O Hf O Hf O O O Hf O Hf Hf O O O O O O Hf Hf O O O Hf Hf O O Hf O Hf O O Hf O O O Hf O O O O Hf Hf O Hf O O O Hf O O O O Hf Hf O La O O La O O O Ba Ba O O Ba O O La Ba La", "tags": "100010011000011001001011001001101010111110011001111100111000010011110011221211122212221211122112112121212221221112121211222212211112221121112121111111111111111111", "positions_angstrom": [[6.347, 9.028, 10.15], [10.329, 9.98, 5.674], [3.38, 1.358, 6.377], [6.757, 5.049, 8.571], [0.924, 9.182, 9.967], [6.169, 8.656, 5.874], [4.841, 9.188, 8.056], [2.097, 9.373, 11.063], [2.97, 1.421, 15.221], [3.032, 5.545, 5.449], [8.821, 7.913, 5.75], [7.364, 7.682, 6.417], [7.902, 3.769, 6.602], [8.568, 7.303, 10.296], [2.974, 2.173, 10.404], [0.332, 0.782, 6.492], [10.494, 8.426, 7.782], [4.143, 2.133, 9.333], [10.331, 9.633, 8.871], [9.469, 2.91, 8.598], [9.158, 4.664, 10.742], [4.723, 3.605, 9.198], [5.038, 2.648, 13.767], [5.215, 0.891, 9.685], [10.488, 4.592, 6.894], [1.016, 7.548, 5.483], [10.179, 3.682, 9.926], [3.54, 8.05, 6.111], [9.413, 3.357, 7.037], [6.468, 4.811, 12.705], [9.821, 1.867, 20.054], [0.295, 0.471, 8.096], [6.99, 10.311, 13.65], [10.304, 8.426, 6.152], [7.52, 3.802, 13.36], [1.853, 0.997, 6.056], [8.691, 10.472, 13.57], [4.828, 6.186, 10.086], [1.834, 1.909, 11.488], [4.328, 0.244, 13.303], [9.468, 7.419, 13.97], [9.912, 2.078, 6.17], [6.963, 6.157, 6.114], [6.122, 4.152, 11.174], [0.861, 4.646, 9.365], [3.625, 4.202, 6.215], [1.872, 6.428, 7.614], [2.281, 8.285, 12.193], [7.766, 8.433, 9.478], [3.639, 9.414, 10.368], [5.614, 4.852, 9.772], [9.728, 6.437, 12.613], [3.558, 1.579, 7.984], [3.666, 2.724, 5.525], [2.413, 2.374, 12.928], [4.986, 9.756, 9.539], [9.335, 0.712, 14.851], [4.324, 0.111, 5.91], [2.386, 6.914, 6.13], [5.187, 4.408, 6.582], [7.48, 7.823, 8.017], [8.703, 6.128, 11.413], [4.714, 9.126, 6.455], [2.556, 3.998, 7.438], [2.876, 5.107, 16.398], [5.486, 9.891, 14.23], [3.742, 1.761, 13.839], [0.456, 2.692, 11.008], [6.7, 4.818, 6.959], [1.29, 4.928, 7.85], [5.486, 10.488, 15.717], [8.786, 9.709, 9.365], [6.234, 5.912, 24.336], [0.984, 8.666, 22.576], [6.268, 3.637, 18.596], [0.975, 5.938, 22.384], [2.696, 1.087, 18.419], [9.743, 9.919, 20.752], [9.578, 4.832, 15.98], [4.487, 8.668, 22.564], [4.486, 0.693, 22.379], [6.234, 0.662, 24.332], [0.749, 10.015, 18.639], [2.731, 5.913, 24.33], [9.736, 9.786, 22.873], [7.982, 1.949, 23.969], [2.522, 2.125, 20.655], [7.982, 7.198, 23.966], [9.826, 8.667, 19.001], [4.957, 2.656, 19.805], [4.738, 5.117, 18.533], [4.484, 1.951, 23.963], [4.482, 3.416, 22.574], [3.985, 0.759, 16.904], [6.526, 7.292, 20.205], [9.733, 8.351, 24.401], [4.165, 7.767, 19.233], [4.272, 0.926, 20.298], [6.231, 8.353, 24.388], [4.694, 6.116, 20.25], [4.483, 7.203, 23.958], [1.339, 7.51, 18.941], [6.231, 3.103, 24.397], [7.879, 5.041, 18.546], [0.979, 3.414, 22.573], [9.73, 5.909, 24.336], [7.989, 8.663, 22.576], [8.084, 5.865, 20.326], [9.729, 4.533, 22.866], [9.73, 3.101, 24.394], [4.731, 10.178, 18.554], [9.727, 4.741, 20.808], [8.126, 0.758, 20.145], [2.73, 4.534, 22.866], [7.411, 2.018, 18.752], [2.737, 8.352, 24.387], [2.65, 9.098, 18.688], [9.737, 0.66, 24.345], [0.975, 0.899, 20.258], [2.802, 5.229, 20.61], [2.731, 3.102, 24.393], [2.736, 9.785, 22.862], [7.989, 0.687, 22.388], [4.484, 5.938, 22.38], [9.38, 7.352, 17.521], [0.982, 1.949, 23.965], [2.738, 0.661, 24.33], [0.919, 4.782, 18.649], [7.225, 6.145, 12.058], [6.195, 10.296, 20.675], [8.088, 6.02, 16.664], [6.233, 4.534, 22.868], [7.98, 3.409, 22.573], [0.98, 7.2, 23.965], [5.119, 8.35, 14.034], [8.929, 0.926, 12.309], [7.981, 5.937, 22.384], [0.832, 5.901, 20.238], [6.303, 4.734, 20.68], [9.628, 7.206, 20.323], [0.979, 0.691, 22.384], [2.875, 9.31, 16.716], [6.24, 9.786, 22.862], [6.156, 8.69, 18.828], [6.55, 4.615, 16.455], [4.458, 7.284, 12.116], [0.371, 7.416, 14.751], [5.176, 5.475, 13.403], [0.911, 6.146, 16.74], [8.017, 9.643, 18.781], [9.287, 8.955, 13.369], [2.713, 9.928, 20.644], [6.682, 1.687, 11.794], [7.061, 2.2, 15.677], [4.959, 2.47, 17.215], [1.666, 0.319, 11.688], [1.333, 9.77, 14.65], [6.434, 7.455, 17.284], [8.182, 6.949, 14.796], [2.886, 3.561, 18.637], [10.001, 3.358, 13.955], [4.82, 6.04, 16.044]]}, "run_times": ["melt and quench of 2 cells with the learned potential PET-MAD, 64 runs (162 atoms): 1,986 to 5,332 s each on 4 vCPUs (AMD EPYC, Intel Xeon).", "r²SCAN relaxation, 128 runs (162 atoms): 138 to 1,000 s each on 16 vCPUs (AMD EPYC, Intel Xeon).", "HSE06 single point, 4 runs (162 atoms): 457 to 751 s each on 16 vCPUs (AMD EPYC)."]}